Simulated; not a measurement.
{"material": "amorphous Ga₂₄Sb₁₂Se₆₄", "family": "infrared chalcogenide glasses", "design": {"base": "Se", "second": "Ga", "second_percent": 24, "third": "Sb", "third_percent": 12, "fourth": null, "fourth_percent": 0}, "nominal_atomic_percent": {"Ga": 24.0, "Sb": 12.0, "Se": 64.0}, "method": "A learned potential (a NEP) made 4 melts of about 100 atoms at 1400 K. The DFT code then cooled them on r²SCAN+rVV10's own forces, from 1200 to 300 K at 14 K/ps under 0.3 GPa, at Γ, with large-core PAW datasets, a cutoff of 300 eV, a smearing of 0.15 eV, steps of 10 fs and a loose convergence of the electrons. It then relaxed the atoms and the volume at 0 K, with its usual datasets. The load was chosen to bring six trial glasses near their measured densities when a learned potential cooled them. So fast a quench leaves more disorder than a real glass has, and the composition may really crystallise or unmix. The DFT code calculated the cells in r²SCAN+rVV10 at Γ, without spin. A cell counts as relaxed if no force is over 0.15 eV/Å. A learned potential proposes how the ions follow a strain or a field, and directions in which it slides are pinned. That can leave one cell's modulus a fifth too high. The moduli are Voigt's averages, an upper bound. Neighbours are counted within 0.4 Å of the sum of their covalent radii but not across four-membered rings, and their means are over the atoms. The mean bond length averages each kind of bond's median. The formation energy is from the elements' crystals, in the same build and at the same cutoff but on their own k-meshes, with no correction. The electrons' responses are plain r²SCAN's. ε∞ and the Born charges are by perturbation theory, on a shifted 2×2×2 mesh. The spectrum is the DFT code's, of independent electrons on a 2×2×2 mesh, with the empty bands raised by HSE06's shift. Tauc's line is fitted where α is 100,000 to 400,000 per cm. The index is at 1550 nm, from that spectrum alone. The index leaves out the defects' absorption, below the Tauc gap or under 0.25 eV in r²SCAN. From that cut up to the foot of the range of Tauc's fit, or to 0.2 eV above the cut if that is higher, ε₂ is capped by a curve of Tauc's form, (1 − cut/E)², which is scaled to meet the spectrum there, so that ε₂ falls to zero with no step. That shape is a choice. The index's standard error holds the cut and the cap still. A nearly gapless cell's index can be a fifth from the others'. In plain r²SCAN the mean gap of the cells is 1.27 eV at Γ, but 1.18 eV on the spectrum's mesh, so a gap at Γ can overstate a cell's band gap.", "check_against_measurements": "None of these values has been checked against measurements.", "density_g_per_cm3": {"mean": 4.806, "standard_error": 0.014, "cells": 4}, "youngs_modulus_gpa": null, "refractive_index": {"mean": 2.765, "standard_error": 0.022, "cells": 4}, "static_dielectric_constant": {"mean": 16.741, "standard_error": 1.044, "cells": 4}, "tauc_gap_ev": {"mean": 1.644, "standard_error": 0.041, "cells": 4}, "mean_coordination": {"mean": 2.93, "standard_error": 0.006, "cells": 4}, "mean_bond_length_angstrom": {"mean": 2.488, "standard_error": 0.002, "cells": 4}, "formation_energy_ev_per_atom": {"mean": -0.392, "standard_error": 0.007, "cells": 4}, "reuss_lower_bound_on_youngs_modulus_gpa": null, "neighbours": {"Ga": {"Ga": {"number": 0.042, "median_distance_angstrom": 2.431}, "Se": {"number": 3.948, "median_distance_angstrom": 2.429}}, "Sb": {"Ga": {"number": 0.021, "median_distance_angstrom": 2.682}, "Se": {"number": 3.25, "median_distance_angstrom": 2.661}}, "Se": {"Ga": {"number": 1.48, "median_distance_angstrom": 2.429}, "Sb": {"number": 0.609, "median_distance_angstrom": 2.661}, "Se": {"number": 0.375, "median_distance_angstrom": 2.391}}}, "spectrum": {"note": "Near and below the gap it includes the defect states that so fast a quench leaves. There one cell's transition can dominate, and so coarse a mesh can exaggerate it.", "photon_energy_ev": [0.6, 1.1, 1.6, 2.1, 2.6, 3.1, 3.6, 4.1, 4.6], "epsilon_2": [0.0, 0.0, 0.055, 1.409, 4.512, 7.289, 8.56, 8.973, 9.074]}, "each_cells_hse06_gap_between_levels_at_gamma_ev": [1.727, 1.768, 1.752, 1.817], "hse06_shift_of_the_spectrum_ev": 0.494, "each_cells_refractive_index": [2.819, 2.767, 2.76, 2.714], "notes_on_the_results": {"why_null": "Values of youngs_modulus_gpa and reuss_lower_bound_on_youngs_modulus_gpa that aren't known to be sound are left out.", "remarks": ["HSE06's highest filled and lowest empty levels at Γ may be a defect's.", "HSE06's shift is how much further apart it puts the six levels on each side of the gap, on average, than r²SCAN does.", "Tauc's line is fitted to the cells' mean r²SCAN spectrum of independent electrons, raised by HSE06's shift, where α is 100,000 to 400,000 cm⁻¹.", "The cells that have a spectrum have a mean density of 4.806 g/cm³.", "The index depends on the place and the shape of its cut. With a linear ramp from 0.2 eV below the cut to 0.2 eV above it, in place of the cap, it would be 2.766."]}, "run_times": ["melt and quench on a learned NEP in LAMMPS, and an anneal on PET-MAD-S 1.6, of which only 4 hot melts are used here, 6 runs (100 atoms): 1,305 to 1,489 s each on 4 vCPUs (AMD EPYC).", "r²SCAN+rVV10 dynamics in the DFT code, for one of a quench's four stages, 16 runs (100 atoms): 181 to 305 s each on one H100.", "r²SCAN+rVV10 relaxation, 4 runs (100 atoms): 75 to 209 s each on 8 vCPUs (AMD EPYC, Intel Xeon).", "r²SCAN optical spectrum and HSE06 levels in the DFT code, 4 runs (100 atoms): 204 to 439 s each on 16 vCPUs (Intel Xeon).", "r²SCAN+rVV10 elastic constants in the DFT code, with the ions' moves proposed by the learned potential PET-MAD-S 1.6, 4 runs (100 atoms): 213 to 583 s each on 16 vCPUs (AMD EPYC, Intel Xeon).", "r²SCAN response to a field in the DFT code, 4 runs (100 atoms): 20 to 24 s each on one H100.", "r²SCAN+rVV10 force constants in the DFT code, along moves proposed by the learned potential PET-MAD-S 1.6, 4 runs (100 atoms): 116 to 391 s each on 16 vCPUs (AMD EPYC, Intel Xeon)."]}